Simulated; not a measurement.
{"formula": "Pd9Te4", "space_group": "P2_1/c", "property": "relaxed structure and formation energy", "method": {"name": "r²SCAN", "program": "our DFT code", "known_error": "On compounds other than oxides and halides in our tests, it missed measured formation enthalpies by 0.06 eV per atom and volumes by 1.6% on average. Its competing phases and elements may have used any of our builds. Put on one zero, their energies agreed within 0.13 meV per atom in nine of ten, but about one magnetic run in fifty ended in another state."}, "notes": ["The values with spin–orbit coupling rest on a further run, with no atom moved. All the others leave it out. In our tests on six compounds, our DFT code and VASP differed by 0.01 eV per atom on average in the coupling's effect on the formation energy.", "The hull is built from a list of measured and predicted phases of these elements, in the same method. Most of those were relaxed by a learned potential and then loosely by DFT, which in a few left the potential's cell as it was.", "In our tests the cohesive energies of 22 transition metals missed by 0.4 eV per atom on average, and a compound carries its elements' errors in proportion.", "The states at the Fermi level are averaged over about 0.1 eV.", "A label such as Pd1 counts that element's sites, in the structure's order.", "The formation energy is relative to fcc Pd (ferromagnetic in r²SCAN, unlike the real metal; the moments lower that metal by about 10 meV per Pd atom) and trigonal Te.", "Our list of phases has no other structure of this formula, so none was compared."], "structure": {"cell": {"a": 7.517, "b": 14.083, "c": 8.956, "beta": 91.58}, "sites": [["Pd", "4e", -0.0042, 0.1325, 0.1923], ["Pd", "4e", 0.0854, 0.5639, 0.6064], ["Pd", "4e", 0.1524, 0.1708, 0.7015], ["Pd", "4e", 0.2269, 0.6929, 0.8241], ["Pd", "4e", 0.2897, 0.1778, 0.3948], ["Pd", "4e", 0.3348, 0.642, 0.1386], ["Pd", "4e", 0.3916, 0.0474, 0.1427], ["Pd", "4e", 0.4567, 0.0619, 0.6118], ["Pd", "4e", 0.4916, 0.6507, 0.6093], ["Te", "4e", 0.0417, 0.7487, 0.067], ["Te", "4e", 0.2062, 0.5053, 0.8882], ["Te", "4e", 0.253, 0.0041, 0.8537], ["Te", "4e", 0.4498, 0.2376, 0.142]], "relaxed_in": "r²SCAN", "before_relaxation": {"source": "a measured one from the Crystallography Open Database", "space_group": "P2_1/c", "cell": {"a": 7.458, "b": 13.938, "c": 8.839, "beta": 91.97}, "sites": [["Pd", "4e", 0.0011, 0.1312, 0.1912], ["Pd", "4e", 0.0838, 0.5646, 0.6089], ["Pd", "4e", 0.1545, 0.1696, 0.6998], ["Pd", "4e", 0.2254, 0.6957, 0.8279], ["Pd", "4e", 0.2946, 0.177, 0.3944], ["Pd", "4e", 0.3303, 0.6387, 0.1391], ["Pd", "4e", 0.3879, 0.0478, 0.1386], ["Pd", "4e", 0.4627, 0.0623, 0.6155], ["Pd", "4e", 0.4728, 0.6535, 0.6044], ["Te", "4e", 0.037, 0.7484, 0.0682], ["Te", "4e", 0.1988, 0.5066, 0.8927], ["Te", "4e", 0.255, 0.0036, 0.8541], ["Te", "4e", 0.4505, 0.2358, 0.1419]]}}, "values": {"formation_energy_eV_per_atom": -0.316, "energy_above_hull_meV_per_atom": 7, "cohesive_energy_eV_per_atom": 3.85, "band_gap_eV": 0.0, "states_at_fermi_level_per_eV_per_atom": 0.36, "unenhanced_sommerfeld_coefficient_mJ_per_K2_per_mol_of_atoms": 0.85, "density_g_per_cm3": 10.29, "volume_Å3_per_atom": 18.22, "magnetic_order": "none", "formation_energy_with_spin_orbit_eV_per_atom": -0.303, "band_gap_with_spin_orbit_eV": 0.0, "states_at_fermi_level_with_spin_orbit_per_eV_per_atom": 0.37, "dimensions_of_bonding": 3, "is_polar": false, "nearest_neighbours_Å": {"Pd–Te": 2.61}, "neighbours": {"Pd1": "4 Te at 2.71 to 3.03 Å and 7 Pd at 2.89 to 3.25 Å", "Pd2 and Pd7": "4 Te at 2.68 to 2.83 Å and 7 Pd at 2.80 to 3.29 Å", "Pd3": "5 Te (4 at 2.65 to 2.99 and 1 at 3.64 Å) and 7 Pd at 2.87 to 3.14 Å [1 more Te at 3.78 Å]", "Pd4 and Pd5": "4 Te at 2.63 to 2.78 Å and 7 Pd at 2.81 to 3.05 Å", "Pd6": "4 Te at 2.73 to 3.09 Å and 8 Pd at 2.89 to 3.16 Å [1 more Te at 3.47 Å]", "Pd8": "4 Te at 2.66 to 2.87 Å and 8 Pd at 2.75 to 3.05 Å [PdTe₄ tetrahedron, angles 95 to 121°]", "Pd9": "3 Te (1 at 2.61, 1 at 2.75 and 1 at 2.83 Å) and 8 Pd at 2.81 to 3.29 Å [2 more Te at 3.60 to 3.68 Å]", "Te1 and Te3": "9 Pd at 2.68 to 2.99 Å", "Te2": "9 Pd (8 at 2.65 to 3.09 and 1 at 3.64 Å)", "Te4": "9 Pd at 2.61 to 2.85 Å"}, "lowest_mixture_of_other_formulas": [{"formula": "Pd3Te2", "space_group": "R32", "share_of_atoms": 0.604, "formation_energy_eV_per_atom": -0.398, "structure_is_from": "OQMD"}, {"formula": "Pd5Te", "space_group": "C2/m", "share_of_atoms": 0.396, "formation_energy_eV_per_atom": -0.208, "structure_is_by_analogy": true}], "energy_above_that_mixture_meV_per_atom": 7}, "measured": ["Measured at an unlisted temperature: a = 7.458 Å, b = 13.938 Å, c = 8.839 Å and β = 91.97° (Matković and Schubert, Journal of the Less Common Metals, 1978; COD 9012388). The relaxed volume is 3.2% larger. In the measured cell, the relaxed fractional coordinates put every atom within 0.15 Å of its measured place.", "Measured: density 10.25 g/cm³ (telluropalladinite, directly measured, synthetic sample).", "Measured: volume 17.66 Å³/atom (diffraction)."], "notes_on_the_results": {"notes": ["DFT reaches this structure both by itself and after a learned potential has taken the relaxation's first steps. No distortion of lower symmetry was looked for, except any that an order of spins or orbitals brings, so the crystal may be unstable against one.", "Through its 3 to 5 Te, each Pd shares faces with 0 to 2 Pd, edges with 4 to 7 Pd, and corners with 16 to 20 Pd (Pd–Te–Pd 62 to 178°).", "The relaxed crystal is itself among the listed phases, one from the Materials Project, and the Materials Project or the COD lists a sample in its space group.", "No lower state came from starting with parallel spins."]}, "run_times": {"relaxation_and_ground_state": ["The learned potential PET-MAD, first guess at the structure, which DFT may not use (52 atoms): 17 s on 4 vCPUs (AMD EPYC).", "Our DFT code, r²SCAN single point, 4 runs (52 atoms): from 84 s (12 k-points, spin-polarised) to 2.4 min (36 k-points, spin-polarised, light settings) on 4 vCPUs, summing to 7.0 min.", "Our DFT code, r²SCAN single point, 2 runs (52 atoms): 92 s (108 k-points) and 2.0 min (36 k-points, spin-polarised, light settings) on 16 vCPUs.", "Our DFT code, r²SCAN relaxation, 2 runs (52 atoms, 5 steps): 54 s (40 k-points) and 54 s (18 k-points) on 16 vCPUs (AMD EPYC).", "Our DFT code, r²SCAN single point with band energies (52 atoms, 48 k-points, bands at 98 k-points): 2.9 min on 16 vCPUs (AMD EPYC).", "Our DFT code, r²SCAN single point with density of states (52 atoms, 24 k-points, 192-point k-mesh for the density of states): 71 s on 16 vCPUs (AMD EPYC).", "Our DFT code, r²SCAN+SOC single point with density of states (52 atoms, 24 k-points, 192-point k-mesh for the density of states): 5.4 min on 16 vCPUs (AMD EPYC).", "Together these used 4.4 vCPU-hours."]}}